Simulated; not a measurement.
{"formula": "CaGa4O7", "space_group": "C2/c", "property": "surface energy and band edges", "of": {"face": "(1 1 0)", "termination": "O, with Ga at 0.20 Å and O at 0.65 Å beneath it as cut"}, "method": {"name": "r²SCAN on a slab, with HSE06 for the band edges that are marked so", "program": "dft", "known_error": "In our tests on ten faces, ionisation energies were on average 0.4 eV off in HSE06 and 0.8 in r²SCAN, and up to 1.1 and 1.7 too low (MgO), and seven faces' affinities 0.3 and 0.4 eV off on average, and up to 0.9 and 1.2; the surface energy is untested."}, "notes": ["The cut parts groups that share a corner in the crystal, and leaves the bridging O on only one of them. Such a face may bond again in a way that wasn't found, and lie much lower.", "The band edges are the crystal's own, and leave out the face's states in the gap.", "The cut breaks 4.6 Ca–O (2.31 Å) and 4.6 Ga–O (1.82 Å) bonds per nm², for the two new faces together.", "The slab is bare and stoichiometric. A learned potential (PET-OMat) chose its cut and starting positions, from which r²SCAN relaxed it, with its middle held. A reconstruction may have been missed.", "The remaining notes are on the crystal's structure and ground state.", "The gap in r²SCAN is typically 20 to 30% too narrow, by our tests."], "structure": {"cell": {"a": 13.113, "b": 9.119, "c": 5.617, "beta": 104.78}, "sites": [["Ca", "4e", 0, 0.2066, 0.25], ["Ga", "8f", 0.121, 0.4365, 0.7447], ["Ga", "8f", 0.16, 0.0852, 0.8134], ["O", "4e", 0, 0.464, 0.25], ["O", "8f", 0.1136, 0.25, 0.6355], ["O", "8f", 0.1141, 0.0659, 0.0935], ["O", "8f", 0.1929, 0.4384, 0.0801]], "relaxed_in": "r²SCAN", "starting_structure": "a measured one from the Crystallography Open Database", "slab": {"atoms": 72, "thickness_A": 22.2, "surface_cell": {"a": 5.62, "b": 7.99, "gamma": 77.9}}}, "values": {"surface_energy_J_per_m2": 1.29, "ionisation_energy_eV": 6.88, "electron_affinity_eV": 3.56, "ionisation_energy_hse06_eV": 7.68, "electron_affinity_hse06_eV": 3.2, "gap_at_face_eV": 2.62, "filled_surface_states_above_valence_top_eV": 0.71, "tensile_surface_stress_averaged_over_directions_N_per_m": -0.1, "outer_atoms_move_out_from_slab_middle_A": {"O": 0.01}}, "ground_state": {"method": "r²SCAN", "program": "dft", "energy_above_hull_meV_per_atom": 0, "magnetic_order": "none"}, "run_times": {"this_property": ["The learned potential PET-OMat, first guess at the structure, which DFT may not use (24 atoms): 12 s on 4 vCPUs (Intel Xeon).", "The learned potential PET-OMat, screening and relaxations of candidate slabs, 3 runs (at most 128 atoms): from 90 s (1 face) to 8.4 min (15 faces) on 16 vCPUs, summing to 12 min.", "r²SCAN relaxation in a fixed cell, 9 runs (cell with vacuum): from 25 s (48 atoms, 6 k-points, 5 steps) to 70 s (120 atoms, 6 k-points, 7 steps) on 16 vCPUs, summing to 6.9 min.", "r²SCAN relaxation in a fixed cell (48 atoms, 6 k-points, cell with vacuum, 5 steps): 42 s on 4 vCPUs (Intel Xeon 6975P-C).", "r²SCAN single point (72 atoms, 6 k-points, cell with vacuum): 3 s on one H100 GPU.", "r²SCAN single point, 6 runs: from 10 s (24 atoms, 36 k-points) to 46 s (72 atoms, 6 k-points, cell with vacuum) on 4 vCPUs, summing to 2.6 min.", "r²SCAN single point, 11 runs (cell with vacuum): from 10 s (48 atoms, 6 k-points) to 48 s (120 atoms, 6 k-points) on 16 vCPUs (AMD EPYC), summing to 4.4 min.", "r²SCAN single point with band energies, 5 runs (cell with vacuum): from 53 s (72 atoms, 12 k-points, bands at 18 k-points) to 1.9 min (120 atoms, 6 k-points, bands at 17 k-points) on 16 vCPUs (AMD EPYC), summing to 6.4 min.", "r²SCAN single point with band energies, 2 runs (24 atoms, bands at 1 k-point): 11 s (24 k-points) and 11 s (36 k-points) on 4 vCPUs (AMD EPYC).", "HSE06 single point with band energies (24 atoms, 24 k-points, bands at 1 k-point): 26 s on 16 vCPUs (AMD EPYC 9R45).", "HSE06 single point, 2 runs (72 atoms, 4 k-points, cell with vacuum): 23 to 27 min each on 32 vCPUs (AMD EPYC).", "HSE06 single point, 3 runs (48 atoms, 6 k-points, cell with vacuum): 11 to 19 min each on 16 vCPUs (AMD EPYC), summing to 43 min.", "Together these used 46 vCPU-hours and 3 s of an H100.", "These runs were for 5 cuts of its faces together."]}}